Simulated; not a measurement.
{"formula": "Ca4Mg4Fe3H22", "space_group": "P-43m", "property": "spin–orbit splittings at the band edges", "method": {"name": "r²SCAN with spin–orbit coupling", "program": "dft", "known_error": "In our tests on 11 semiconductors with no atom heavier than tellurium, r²SCAN's split-off energies were typically 5% under the measured ones (in Carrier and Wei, arXiv:cond-mat/0403409), while its gaps are usually too narrow, and its spin splittings have had only one test against measurement (Sakano et al., arXiv:1205.3005)."}, "notes": ["The bands, and so the gap, were made self-consistent with spin–orbit coupling, with no atom moved.", "The remaining notes are on the crystal's structure and ground state.", "The gap in r²SCAN is typically 20 to 30% too narrow, by our tests."], "structure": {"cell": {"a": 6.635}, "sites": [["Ca", "4e", 0.2075, 0.2075, 0.2075], ["Mg", "4e", 0.711, 0.711, 0.711], ["Fe", "3c", 0, 0.5, 0.5], ["H", "4e", 0.8712, 0.8712, 0.8712], ["H", "6g", 0.2363, 0.5, 0.5], ["H", "12h", 0.263, 0.5, 0]], "relaxed_in": "r²SCAN", "starting_structure": "a calculated one from the Materials Project"}, "values": {"r²SCAN_gap_without_the_coupling_eV": 2.0, "r²SCAN_gap_with_the_coupling_eV": 1.98, "valence_top_at": "Γ", "conduction_bottom_at": "Γ", "valence_spin_splitting_meV": 0, "conduction_spin_splitting_meV": 0, "conduction_spin_splitting_coefficient_α_eV_Å": "under 0.05"}, "ground_state": {"method": "r²SCAN", "program": "dft", "energy_above_hull_meV_per_atom": 0, "magnetic_order": "none"}, "notes_on_the_results": {"notes": ["Without the coupling, the valence edge at Γ is a threefold level. With it, the second pair of levels there lies under 1 meV lower than the first, and the third 47 meV lower. The closest fit to one threefold level has a split-off energy of 47 meV. That doesn't count as a value, since without the coupling another level lies only 159 meV beyond it, and may be among those pairs.", "Without the coupling, the conduction edge isn't a threefold level that lies clear of the other bands, so it gets no split-off energy.", "Spins at the valence edge: the band's two branches lie within 1 meV of each other. At Γ the level is fourfold, or nearly, so no one linear coefficient describes it.", "Spins at the conduction edge: the band's two branches lie within 1 meV of each other. Near Γ they have no splitting that is linear in k, or one with a coefficient under 0.05 eV Å."]}, "run_times": {"this_property": ["r²SCAN+SOC single point with band energies (33 atoms, 32 k-points, with a search for the band edges over many further k-points): 45 s on 16 vCPUs (AMD EPYC)."]}}